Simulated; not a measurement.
{"formula": "Na3ScTi2Se6", "space_group": "C2/m", "property": "effective masses", "method": {"name": "r²SCAN without spin–orbit coupling or phonons, as the bare bands' conductivity masses, averaged over each edge's carriers at 300 K", "program": "The DFT code and BoltzTraP2 26.3.1", "known_error": "We have no test on magnets or on bands as narrow as its holes', whose masses depend strongly on the functional, and whose real carriers often hop as small polarons."}, "notes": ["A carrier's mass is the harmonic mean over directions.", "The distance to the next band is the least at one k-point, among the states within 0.1 eV of the edge.", "The moments are held in their order, which a real crystal may have lost at 300 K. Another order, even of nearly the same energy, can halve or double a heavy mass.", "Values are capped at 50 mₑ. A heavier mass is only rough, and the interpolation's noise can make it far too light.", "The remaining notes are on the crystal's structure and ground state.", "r²SCAN can choose the wrong magnetic order, or give one to a crystal that really has none."], "caution": "Some of these results are doubtful; see the notes after them.", "structure": {"cell": {"a": 6.654, "b": 11.537, "c": 7.243, "beta": 108.14}, "sites": [["Na", "2a", 0, 0, 0], ["Na", "4g", 0, 0.3351, 0], ["Sc", "2d", 0, 0.5, 0.5], ["Ti", "4h", 0, 0.1697, 0.5], ["Se", "4i", 0.2297, 0, 0.7134], ["Se", "8j", 0.2403, 0.3301, 0.7167]], "relaxed_in": "r²SCAN", "starting_structure": "a calculated one from the Alexandria database"}, "values": {"electron_mass_mₑ": 1.1, "electron_masses_by_direction_mₑ": {"along b": 0.62, "at 2° from [101]": 1.1, "at 3° from [10−1]": 10}, "electron_density_of_states_mass_mₑ": 2.3, "effective_density_of_conduction_states_at_300_K_per_cm3": 8.9e+19, "distance_to_the_next_conduction_band_of_its_spin_eV": 0.08, "hole_mass_mₑ": 16, "hole_masses_by_direction_mₑ": {"along a": 6.3, "along b": 43, "normal to the ab plane": "over 50"}, "hole_density_of_states_mass_mₑ": 12, "effective_density_of_valence_states_at_300_K_per_cm3": 1.1e+21, "distance_to_the_next_valence_band_of_its_spin_eV": 0.0}, "ground_state": {"method": "r²SCAN", "program": "dft", "energy_above_hull_meV_per_atom": 10, "magnetic_order": "antiferromagnetic"}, "notes_on_the_results": {"notes": ["Holes: 6.35 mₑ along a, 42.9 along b and 87 normal to the ab plane, with a harmonic mean of 15.6. Their density-of-states mass, with all bands and valleys, is 12.2 mₑ. At the edge's own wavevector, the next band of its spin lies 0.25 eV lower. Among the states within 0.1 eV of the edge, that vertical distance falls to zero.", "The gap of these bands, 0.37 eV, is well under HSE06's, 1.80, but HSE06 can overstate the gaps of such compounds, so either may be the nearer.", "The real crystal may be a metal, without these band edges.", "The magnetic cell is twice as large as the crystal's primitive cell. That folds the bands, so the next band can be the same one, brought from another wavevector.", "The remaining notes are on the crystal's structure and ground state.", "Without a U, the gap in r²SCAN of a compound with moments on an open d shell can be several times too narrow."]}, "run_times": {"this_property": ["r²SCAN single point with band energies, 7 runs (24 atoms, 256 k-points, spin-polarised): from 2.1 min (bands at 39 k-points) to 6.1 min (bands at 320 k-points) on 16 vCPUs, summing to 29 min.", "BoltzTraP2, band interpolation and Boltzmann transport (24 atoms, 12 bands, 515 irreducible k-points): 20 s on 4 vCPUs (AMD EPYC).", "Together these used 7.7 vCPU-hours."]}}